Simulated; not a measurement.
{"formula": "PoO2", "space_group": "Fm-3m", "property": "point defect", "of": {"defect": "Ta on Po's site"}, "method": {"name": "r²SCAN supercell at one k-point, searched from several starting structures in PBEsol, relaxed in VASP, given its energies by single points in our DFT code, corrected for its size, and set against HSE06's band edges", "program": "VASP 6.6.1 for the supercells' structures, with our DFT code for their energies, our DFT code for the band edges and the permittivity, and pydefect 0.10.1 for the correction", "known_error": "Twenty donors' levels were 0.15 eV from measured ones on average, but the seven deeper than 0.1 eV were 0.4 off and the worst 1.4; formation energies were 0.5 eV off for Schottky and Frenkel pairs, nearly all in halides, and a like calculation of neutral oxygen vacancies was 0.8 eV off. All those tests but the oxygen vacancies' had VASP's energies for the supercells, and not our DFT code's. The cells weren't relaxed again in our DFT code, which would usually change the energies only slightly."}, "notes": ["Only the nearest neighbours are listed, so longer bonds may be left out. In such a compound of Po, HSE06's gap may be too wide as well as too narrow, and the levels' depths err with it. The edges' error also passes into the formation energies of charged states, and of those with a shallow or localised carrier.", "Spin–orbit coupling is left out, though it is strong in the 5d shell of Ta, so any level or spin that involves that shell is less sure.", "The remaining notes are on the crystal's structure and ground state.", "A real form can lie above another if it is made at high pressure or temperature. DFT can also misrank two forms, as r²SCAN puts rutile above anatase, and hcp Co above bcc.", "Nearly all the compounds of Po from which the hull is built are copies of like elements' compounds, so a missing competing phase is likelier than usual.", "Without spin–orbit coupling, the gap in r²SCAN of a compound of Pb, Bi or Po can be far wider than the real one, as it is in PbTe and Bi₂Te₃.", "With spin–orbit coupling a gap in r²SCAN is usually too narrow, so it needn't be nearer the real one than the gap without."], "caution": "Some of these results are doubtful; see the notes after them.", "structure": {"cell": {"a": 5.453}, "sites": [["Po", "4a", 0, 0, 0], ["O", "8c", 0.25, 0.25, 0.25]], "relaxed_in": "r²SCAN", "starting_structure": "a measured one from the Crystallography Open Database"}, "values": {"host_band_gap_eV": 2.58, "stable_charges": [1, 0], "further_charges_may_be_stable": true, "transition_levels": [{"charges": "+1/0", "above_valence_band_eV": 2.58, "below_conduction_band_eV": 0.0, "kind": "shallow donor"}], "formation_energy_with_fermi_level_at_valence_band_top_eV": {"+1": -2.04, "0": 0.55}, "formation_energy_with_fermi_level_in_mid_gap_eV": -0.75, "growth_for_these_energies": {"favours_the_defect": "most", "chemical_potentials_from_elements_at_0_K_eV": {"Ta": -7.09, "Po": 0.0}, "in_equilibrium_with": ["elemental Po", "solid Ta₆Po₂O₁₉ (structure by analogy)"]}}, "ground_state": {"method": "r²SCAN", "program": "our DFT code", "energy_above_hull_meV_per_atom": 73, "magnetic_order": "none"}, "notes_on_the_results": {"notes": ["Charges from +1 to −1 were calculated, in a supercell of 60 atoms whose images lie 10.2 Å apart. There, at one mean-value k-point, away from Γ, VASP relaxed ten defect structures with PBEsol, and then, with r²SCAN, the best at each charge that the defect held. A relaxation stops, often at its first step in the second functional, once it is predicted to gain under 4 meV more in the first or 8 meV in the second, and that gain is counted. One that runs out of steps may have up to 50 meV left. The size correction (after Kumagai and Oba) uses a static permittivity of over 200.", "Aligned by the mean electrostatic potential, HSE06's valence-band top lies 0.51 eV below r²SCAN's, and its conduction-band bottom 0.13 eV above r²SCAN's, whose gap is 1.94 eV with the supercell's settings. These values leave out spin–orbit coupling, which narrows the ground state's gap by 0.62 eV. Unless it is said below, a deep level stays put while those edges move, so its depth changes by that edge's shift.", "The formation energies and levels are from single points in our DFT code with r²SCAN, at the same k-point, on the structures that VASP relaxed: the perfect cell's and the defect's at a charge of +1. The elements' energies are our DFT code's too, as the chemical potentials are. The structures, the spins, the orbitals that decide which states count and the band masses are VASP's. So are r²SCAN's own gap and band edges above.", "The level (+1/0) is shallow: no deeper state of its electron was found by a search that began in PBEsol, and a hydrogen-like model with a calculated band mass of 0.32 free-electron masses binds it by under 0.01 eV.", "At a charge of +1, it has 7 O at 2.03 to 2.11 Å, where Po had 8 O at 2.36 Å (of which 1 O is now 3.54 Å away), and one O atom has moved 1.0 Å away from the defect's site.", "Where Ta has a partly filled d or f shell, its levels are less sure, since r²SCAN misplaces such a shell. At a charge of −1 the extra electrons spread widely from each of the search's usual starting structures that settled in PBEsol, whose conduction band lies too low. So three distorted starting structures were relaxed again at a k-point where that band lies 0.81 eV higher. None gave a settled structure with those electrons localised in the gap. A DX centre isn't ruled out.", "O₂ is taken as no richer than at 1000 K and 1 bar, and all else is at 0 K. With the Fermi level less than 2.04 eV above the valence-band top its energy is below zero, so it would form until it had pushed the Fermi level back.", "The remaining notes are on the crystal's structure and ground state.", "Its volume ends 9% smaller than in the measured structure from which it began, which is beyond the usual error.", "The crystal lies 73 meV per atom above another structure of this formula, one built by analogy with a form of TeO₂, in space group Pbca."]}, "run_times": {"this_property": ["Our DFT code, r²SCAN single point, 3 runs: from 2 s (3 atoms, 6×6×6 k-mesh) to 48 s (60 atoms, 1 k-point) on 4 vCPUs, summing to 87 s.", "Our DFT code, HSE06 single point with band energies (3 atoms, 6×6×6 k-mesh, bands at 2 k-points): 9 s on 16 vCPUs (AMD EPYC).", "Our DFT code, r²SCAN single point with band energies (3 atoms, 432 k-points, bands at 4 k-points): 2 s on 4 vCPUs (AMD EPYC).", "Our DFT code, r²SCAN DFPT Γ-point phonons, permittivity and Born charges with their ground state (3 atoms, 6×6×6 k-mesh, 6×6×6 k-mesh for the field's response in a reduced basis, 10×10×10 k-mesh for the sum of the electric susceptibility): 22 s on 4 vCPUs (Intel Xeon 6975P-C).", "Our DFT code, r²SCAN DFPT Γ-point phonons with their ground state (3 atoms, 1,024 k-points): 1.9 min on 4 vCPUs (AMD EPYC 7R43).", "pydefect, finite-size charge corrections, 8 runs: 2 to 3 s each on 4 vCPUs (AMD EPYC), summing to 18 s.", "Its runs, timed or not, include those on the perfect crystal, and any on an element, but not those behind its hull of competing phases."]}}